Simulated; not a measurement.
{"material": "amorphous In₀.₉Hf₀.₁O₁.₅₅ on 4H-SiC", "family": "amorphous insulators on GaN and silicon carbide", "design": {"channel": "4H-SiC", "host": "In", "guest": "Hf", "share": 0.1, "nitrogen": 0}, "what": "one periodic stack of amorphous In₀.₉Hf₀.₁O₁.₅₅ and 4H-SiC(0001), with two interfaces", "formula": "Hf4In38C120H24O77Si120", "method": "Quenched from the melt with the learned potential PET-MAD, and partly relaxed in r²SCAN with the channel's inner planes held. The barriers use this stack's line-up, HSE06 edges for the channel, and dielectric-dependent PBE0 edges for the vibrating glass. The channel is two mirrored halves, whose backs are capped with hydrogen and face each other across a gap.", "check_against_measurements": {"summary": "Barriers for holes were compared with 18 photoemission values from three groups, mostly of simple oxides on GaN. A change of insulator within one group's values was 0.63 eV off, against 1.03 eV for predicting no change, but among the metal oxides alone it was hardly better than predicting no change. Barriers for electrons failed the same check (1.6 eV off, no better than no change), and oxynitrides, the interface's own dipole and the other properties are unchecked.", "properties": {"barrier for holes": {"bar": "missed, with an error in a change of 0.63 eV, where 0.5 was allowed and predicting no change gives 1.03", "least_change_taken_as_resolved": "0.65 eV"}}, "failed": {"barrier for electrons": "an error in a change of 1.63 eV, against a bar of 0.50 and 1.60 for predicting no change"}}, "known_limit": "Against 12 measured cases on GaN and SiC, ten of this method's conduction edges were within about 0.8 eV, as often high as low. MgO's was about 3 eV too low, and that of an oxide of Al and Ti 1.5 eV too high. So a change in the barrier for electrons between insulators was no better than predicting none.", "caveats": ["By our own rule, a cell is partly crystallised if its cations' strongest Bragg peak is over half a perfect crystal's. Glassy ones have 0.15 to 0.4 of it, and some lie between.", "The hybrid's gaps of these glasses can miss those of real films by about 2 eV either way. Silica's is 9.9 eV against a measured 8.9 (Afanas'ev and Stesmans, 2000), and MgO's barriers on GaN are 2.3 eV for holes and 0.1 for electrons, against a measured 1.2 and 2.8 (Supardan and colleagues, 2019)."], "quench_ps": 13.8, "partly_crystallised": false, "strongest_bragg_peak_of_the_cations": 0.358, "barriers_ev": {"electrons": -2.313, "holes": 2.196}, "r2scan_gap_at_one_k_point_ev": 0.638, "largest_force_left_ev_angstrom": 0.105, "structure_from_learned_potential": {"lattice_angstrom": [[9.228, 5.328, 0.0], [-9.228, 5.328, 0.0], [0.0, 0.0, 46.219]], "sites_fractional": [["Si", 0.0046, 0.5017, 0.5922], ["Si", 0.171, 0.8401, 0.5928], ["Si", 0.0027, 0.0076, 0.5931], ["Si", 0.1699, 0.3378, 0.5936], ["Si", 0.334, 0.6723, 0.595], ["Si", 0.3345, 0.1745, 0.5933], ["Si", 0.5011, 0.5062, 0.594], ["Si", 0.6698, 0.8425, 0.5923], ["Si", 0.5013, 0.0051, 0.5934], ["Si", 0.6667, 0.3378, 0.5939], ["Si", 0.8337, 0.6689, 0.5921], ["Si", 0.8359, 0.172, 0.5928], ["C", 0.1692, 0.6717, 0.5794], ["C", 0.3364, 0.0074, 0.5794], ["C", 0.169, 0.172, 0.5791], ["C", 0.335, 0.5055, 0.5801], ["C", 0.5002, 0.838, 0.5796], ["C", 0.502, 0.3398, 0.5796], ["C", 0.6675, 0.6717, 0.5798], ["C", 0.8361, 0.0061, 0.5788], ["C", 0.668, 0.1714, 0.5797], ["C", 0.8347, 0.502, 0.5795], ["C", 0.0013, 0.8376, 0.5797], ["C", 0.0034, 0.3352, 0.5789], ["Si", 0.1674, 0.6676, 0.5388], ["Si", 0.334, 0.0014, 0.5387], ["Si", 0.1671, 0.1677, 0.5386], ["Si", 0.3335, 0.501, 0.5391], ["Si", 0.4995, 0.8339, 0.5389], ["Si", 0.5003, 0.3345, 0.5388], ["Si", 0.6663, 0.6672, 0.5387], ["Si", 0.8339, 0.0011, 0.5384], ["Si", 0.6667, 0.1674, 0.5388], ["Si", 0.8333, 0.4999, 0.5386], ["Si", 0.0003, 0.834, 0.5387], ["Si", 0.0007, 0.3332, 0.5385], ["C", 0.1667, 0.5, 0.5249], ["C", 0.3333, 0.8333, 0.5249], ["C", 0.1667, 1.0, 0.5249], ["C", 0.3333, 0.3333, 0.5249], ["C", 0.5, 0.6667, 0.5249], ["C", 0.5, 0.1667, 0.5249], ["C", 0.6667, 0.5, 0.5249], ["C", 0.8333, 0.8333, 0.5249], ["C", 0.6667, 1.0, 0.5249], ["C", 0.8333, 0.3333, 0.5249], ["C", 0.0, 0.6667, 0.5249], ["C", 0.0, 0.1667, 0.5249], ["Si", 0.1667, 0.5, 0.484], ["Si", 0.3333, 0.8333, 0.484], ["Si", 0.1667, 1.0, 0.484], ["Si", 0.3333, 0.3333, 0.484], ["Si", 0.5, 0.6667, 0.484], ["Si", 0.5, 0.1667, 0.484], ["Si", 0.6667, 0.5, 0.484], ["Si", 0.8333, 0.8333, 0.484], ["Si", 0.6667, 1.0, 0.484], ["Si", 0.8333, 0.3333, 0.484], ["Si", 0.0, 0.6667, 0.484], ["Si", 0.0, 0.1667, 0.484], ["C", 0.1667, 0.6667, 0.4703], ["C", 0.3333, 0.0, 0.4703], ["C", 0.1667, 0.1667, 0.4703], ["C", 0.3333, 0.5, 0.4703], ["C", 0.5, 0.8333, 0.4703], ["C", 0.5, 0.3333, 0.4703], ["C", 0.6667, 0.6667, 0.4703], ["C", 0.8333, 0.0, 0.4703], ["C", 0.6667, 0.1667, 0.4703], ["C", 0.8333, 0.5, 0.4703], ["C", 0.0, 0.8333, 0.4703], ["C", 0.0, 0.3333, 0.4703], ["Si", 0.1667, 0.6667, 0.4295], ["Si", 0.3333, 0.0, 0.4295], ["Si", 0.1667, 0.1667, 0.4295], ["Si", 0.3333, 0.5, 0.4295], ["Si", 0.5, 0.8333, 0.4295], ["Si", 0.5, 0.3333, 0.4295], ["Si", 0.6667, 0.6667, 0.4295], ["Si", 0.8333, 0.0, 0.4295], ["Si", 0.6667, 0.1667, 0.4295], ["Si", 0.8333, 0.5, 0.4295], ["Si", 0.0, 0.8333, 0.4295], ["Si", 0.0, 0.3333, 0.4295], ["C", 1.0, 0.5, 0.416], ["C", 0.1667, 0.8333, 0.416], ["C", 0.0, 0.0, 0.416], ["C", 0.1667, 0.3333, 0.416], ["C", 0.3333, 0.6667, 0.416], ["C", 0.3333, 0.1667, 0.416], ["C", 0.5, 0.5, 0.416], ["C", 0.6667, 0.8333, 0.416], ["C", 0.5, 1.0, 0.416], ["C", 0.6667, 0.3333, 0.416], ["C", 0.8333, 0.6667, 0.416], ["C", 0.8333, 0.1667, 0.416], ["Si", 1.0, 0.5, 0.375], ["Si", 0.1667, 0.8333, 0.375], ["Si", 0.0, 0.0, 0.375], ["Si", 0.1667, 0.3333, 0.375], ["Si", 0.3333, 0.6667, 0.375], ["Si", 0.3333, 0.1667, 0.375], ["Si", 0.5, 0.5, 0.375], ["Si", 0.6667, 0.8333, 0.375], ["Si", 0.5, 1.0, 0.375], ["Si", 0.6667, 0.3333, 0.375], ["Si", 0.8333, 0.6667, 0.375], ["Si", 0.8333, 0.1667, 0.375], ["C", 0.1667, 0.6667, 0.3614], ["C", 0.3333, 0.0, 0.3614], ["C", 0.1667, 0.1667, 0.3614], ["C", 0.3333, 0.5, 0.3614], ["C", 0.5, 0.8333, 0.3614], ["C", 0.5, 0.3333, 0.3614], ["C", 0.6667, 0.6667, 0.3614], ["C", 0.8333, 0.0, 0.3614], ["C", 0.6667, 0.1667, 0.3614], ["C", 0.8333, 0.5, 0.3614], ["C", 0.0, 0.8333, 0.3614], ["C", 0.0, 0.3333, 0.3614], ["H", 0.1667, 0.6667, 0.3382], ["H", 0.3333, 0.0, 0.3382], ["H", 0.1667, 0.1667, 0.3382], ["H", 0.3333, 0.5, 0.3382], ["H", 0.5, 0.8333, 0.3382], ["H", 0.5, 0.3333, 0.3382], ["H", 0.6667, 0.6667, 0.3382], ["H", 0.8333, 0.0, 0.3382], ["H", 0.6667, 0.1667, 0.3382], ["H", 0.8333, 0.5, 0.3382], ["H", 0.0, 0.8333, 0.3382], ["H", 0.0, 0.3333, 0.3382], ["Si", 0.9994, 0.503, 0.9999], ["Si", 0.166, 0.8318, 0.0012], ["Si", 0.0007, 0.0028, 0.9992], ["Si", 0.17, 0.3364, 0.9997], ["Si", 0.3314, 0.6678, 0.9977], ["Si", 0.332, 0.1673, 0.0003], ["Si", 0.5008, 0.4984, 0.9998], ["Si", 0.6655, 0.8309, 0.9997], ["Si", 0.4995, 0.0007, 0.0019], ["Si", 0.6703, 0.3356, 0.9982], ["Si", 0.8332, 0.6674, 0.9994], ["Si", 0.8339, 0.1688, 0.0007], ["C", 0.167, 0.666, 0.0139], ["C", 0.3323, 0.0006, 0.0142], ["C", 0.1663, 0.1685, 0.0138], ["C", 0.3353, 0.5027, 0.0128], ["C", 0.4995, 0.8321, 0.0132], ["C", 0.5021, 0.3327, 0.0131], ["C", 0.6668, 0.6664, 0.0133], ["C", 0.8321, 0.9999, 0.0131], ["C", 0.668, 0.1694, 0.0138], ["C", 0.8329, 0.5015, 0.0135], ["C", 0.9991, 0.8347, 0.0134], ["C", 0.0015, 0.3355, 0.013], ["Si", 0.1669, 0.6662, 0.0543], ["Si", 0.333, 0.0003, 0.0547], ["Si", 0.1665, 0.167, 0.0543], ["Si", 0.3337, 0.5007, 0.0539], ["Si", 0.4997, 0.8324, 0.0542], ["Si", 0.5007, 0.3333, 0.054], ["Si", 0.6667, 0.6666, 0.0542], ["Si", 0.833, 0.9998, 0.0542], ["Si", 0.6671, 0.1677, 0.0544], ["Si", 0.833, 0.5003, 0.0542], ["Si", 0.9996, 0.8335, 0.0542], ["Si", 0.0005, 0.3338, 0.0542], ["C", 0.1667, 0.5, 0.068], ["C", 0.3333, 0.8333, 0.068], ["C", 0.1667, 1.0, 0.068], ["C", 0.3333, 0.3333, 0.068], ["C", 0.5, 0.6667, 0.068], ["C", 0.5, 0.1667, 0.068], ["C", 0.6667, 0.5, 0.068], ["C", 0.8333, 0.8333, 0.068], ["C", 0.6667, 1.0, 0.068], ["C", 0.8333, 0.3333, 0.068], ["C", 0.0, 0.6667, 0.068], ["C", 0.0, 0.1667, 0.068], ["Si", 0.1667, 0.5, 0.109], ["Si", 0.3333, 0.8333, 0.109], ["Si", 0.1667, 1.0, 0.109], ["Si", 0.3333, 0.3333, 0.109], ["Si", 0.5, 0.6667, 0.109], ["Si", 0.5, 0.1667, 0.109], ["Si", 0.6667, 0.5, 0.109], ["Si", 0.8333, 0.8333, 0.109], ["Si", 0.6667, 1.0, 0.109], ["Si", 0.8333, 0.3333, 0.109], ["Si", 0.0, 0.6667, 0.109], ["Si", 0.0, 0.1667, 0.109], ["C", 0.1667, 0.6667, 0.1226], ["C", 0.3333, 0.0, 0.1226], ["C", 0.1667, 0.1667, 0.1226], ["C", 0.3333, 0.5, 0.1226], ["C", 0.5, 0.8333, 0.1226], ["C", 0.5, 0.3333, 0.1226], ["C", 0.6667, 0.6667, 0.1226], ["C", 0.8333, 0.0, 0.1226], ["C", 0.6667, 0.1667, 0.1226], ["C", 0.8333, 0.5, 0.1226], ["C", 0.0, 0.8333, 0.1226], ["C", 0.0, 0.3333, 0.1226], ["Si", 0.1667, 0.6667, 0.1634], ["Si", 0.3333, 0.0, 0.1634], ["Si", 0.1667, 0.1667, 0.1634], ["Si", 0.3333, 0.5, 0.1634], ["Si", 0.5, 0.8333, 0.1634], ["Si", 0.5, 0.3333, 0.1634], ["Si", 0.6667, 0.6667, 0.1634], ["Si", 0.8333, 0.0, 0.1634], ["Si", 0.6667, 0.1667, 0.1634], ["Si", 0.8333, 0.5, 0.1634], ["Si", 0.0, 0.8333, 0.1634], ["Si", 0.0, 0.3333, 0.1634], ["C", 1.0, 0.5, 0.1769], ["C", 0.1667, 0.8333, 0.1769], ["C", 0.0, 0.0, 0.1769], ["C", 0.1667, 0.3333, 0.1769], ["C", 0.3333, 0.6667, 0.1769], ["C", 0.3333, 0.1667, 0.1769], ["C", 0.5, 0.5, 0.1769], ["C", 0.6667, 0.8333, 0.1769], ["C", 0.5, 1.0, 0.1769], ["C", 0.6667, 0.3333, 0.1769], ["C", 0.8333, 0.6667, 0.1769], ["C", 0.8333, 0.1667, 0.1769], ["Si", 1.0, 0.5, 0.2179], ["Si", 0.1667, 0.8333, 0.2179], ["Si", 0.0, 0.0, 0.2179], ["Si", 0.1667, 0.3333, 0.2179], ["Si", 0.3333, 0.6667, 0.2179], ["Si", 0.3333, 0.1667, 0.2179], ["Si", 0.5, 0.5, 0.2179], ["Si", 0.6667, 0.8333, 0.2179], ["Si", 0.5, 1.0, 0.2179], ["Si", 0.6667, 0.3333, 0.2179], ["Si", 0.8333, 0.6667, 0.2179], ["Si", 0.8333, 0.1667, 0.2179], ["C", 0.1667, 0.6667, 0.2316], ["C", 0.3333, 0.0, 0.2316], ["C", 0.1667, 0.1667, 0.2316], ["C", 0.3333, 0.5, 0.2316], ["C", 0.5, 0.8333, 0.2316], ["C", 0.5, 0.3333, 0.2316], ["C", 0.6667, 0.6667, 0.2316], ["C", 0.8333, 0.0, 0.2316], ["C", 0.6667, 0.1667, 0.2316], ["C", 0.8333, 0.5, 0.2316], ["C", 0.0, 0.8333, 0.2316], ["C", 0.0, 0.3333, 0.2316], ["H", 0.1667, 0.6667, 0.2547], ["H", 0.3333, 0.0, 0.2547], ["H", 0.1667, 0.1667, 0.2547], ["H", 0.3333, 0.5, 0.2547], ["H", 0.5, 0.8333, 0.2547], ["H", 0.5, 0.3333, 0.2547], ["H", 0.6667, 0.6667, 0.2547], ["H", 0.8333, 0.0, 0.2547], ["H", 0.6667, 0.1667, 0.2547], ["H", 0.8333, 0.5, 0.2547], ["H", 0.0, 0.8333, 0.2547], ["H", 0.0, 0.3333, 0.2547], ["O", 0.1768, 0.3412, 0.9641], ["In", 0.649, 0.8048, 0.8348], ["O", 0.4617, 0.553, 0.6861], ["O", 0.9347, 0.6643, 0.7871], ["O", 0.4986, 0.5124, 0.6297], ["O", 0.229, 0.6394, 0.8005], ["In", 0.7503, 0.5218, 0.8156], ["O", 0.6621, 0.8228, 0.9635], ["O", 0.3219, 0.2909, 0.802], ["O", 0.699, 0.7894, 0.7364], ["O", 0.0906, 0.3557, 0.8433], ["O", 0.6304, 0.1606, 0.7399], ["In", 0.4294, 0.6824, 0.7169], ["In", 0.0041, 0.2414, 0.9346], ["In", 0.6907, 0.2125, 0.7821], ["O", 0.4521, 0.5531, 0.9126], ["O", 0.7121, 0.5171, 0.9072], ["O", 0.7766, 0.3151, 0.8877], ["Hf", 0.3537, 0.8518, 0.7909], ["In", 0.0207, 0.8287, 0.8207], ["O", 0.0582, 0.907, 0.8653], ["In", 0.0329, 0.6349, 0.7131], ["O", 0.3423, 0.1931, 0.6286], ["In", 0.4037, 0.6473, 0.8799], ["O", 0.789, 0.7216, 0.8367], ["O", 0.5734, 0.375, 0.8389], ["In", 0.4025, 0.1723, 0.8233], ["In", 0.5832, 0.3241, 0.8807], ["Hf", 0.3402, 0.3768, 0.6623], ["O", 0.2479, 0.9027, 0.8247], ["In", 0.7942, 0.6572, 0.7486], ["O", 0.1359, 0.1987, 0.9087], ["In", 0.9804, 0.1659, 0.8114], ["O", 0.4846, 0.0808, 0.7951], ["O", 0.8471, 0.8258, 0.9097], ["O", 0.4585, 0.8553, 0.7477], ["O", 0.3425, 0.4923, 0.7453], ["O", 0.9932, 0.5075, 0.9646], ["O", 0.3345, 0.6757, 0.63], ["In", 0.884, 0.9554, 0.7097], ["O", 0.8316, 0.3784, 0.8065], ["O", 0.1804, 0.8544, 0.628], ["O", 0.241, 0.6802, 0.7034], ["O", 0.0362, 0.7031, 0.6712], ["Hf", 0.8408, 0.4488, 0.9309], ["O", 0.5431, 0.843, 0.8018], ["O", 0.8015, 0.5207, 0.7176], ["O", 0.5306, 0.8331, 0.6803], ["O", 0.6457, 0.1872, 0.6782], ["O", 0.0998, 0.348, 0.7839], ["In", 0.0197, 0.8562, 0.9393], ["In", 0.8752, 0.691, 0.8799], ["O", 0.832, 0.17, 0.9649], ["In", 0.2682, 0.9028, 0.8718], ["O", 0.3265, 0.1684, 0.9651], ["O", 0.0346, 0.0044, 0.7985], ["In", 0.1226, 0.3392, 0.7342], ["In", 0.6799, 0.0819, 0.8758], ["In", 0.2741, 0.4643, 0.8139], ["O", 0.3458, 0.9817, 0.684], ["O", 0.2296, 0.6816, 0.8851], ["In", 0.0031, 0.2949, 0.6589], ["In", 0.6646, 0.9173, 0.7639], ["O", 0.662, 0.3407, 0.6296], ["In", 0.4052, 0.0734, 0.9358], ["O", 0.5046, 0.4929, 0.9646], ["In", 0.1811, 0.675, 0.9334], ["O", 0.2383, 0.8842, 0.7606], ["In", 0.97, 0.0336, 0.8835], ["In", 0.9974, 0.8502, 0.6507], ["O", 0.6897, 0.3434, 0.9627], ["In", 0.4066, 0.0153, 0.728], ["In", 0.8548, 0.504, 0.6516], ["O", 0.5418, 0.0257, 0.9117], ["O", 0.8363, 0.1742, 0.6282], ["In", 0.6793, 0.0228, 0.6587], ["O", 0.163, 0.8253, 0.9661], ["O", 0.0252, 0.1141, 0.7385], ["O", 0.4475, 0.5924, 0.84], ["O", 0.8588, 0.1133, 0.6873], ["O", 0.8306, 0.6691, 0.9635], ["O", 0.9446, 0.5956, 0.8493], ["In", 0.6544, 0.6505, 0.9351], ["O", 0.1715, 0.3354, 0.6884], ["O", 0.5014, 0.0025, 0.9669], ["In", 0.6124, 0.703, 0.6587], ["O", 0.6771, 0.8596, 0.6273], ["O", 0.2226, 0.9103, 0.9152], ["O", 0.8297, 0.0839, 0.9085], ["O", 0.4662, 0.098, 0.861], ["O", 0.007, 0.4872, 0.6268], ["O", 0.9919, 0.4412, 0.7401], ["In", 0.0237, 0.5091, 0.7839], ["In", 0.3358, 0.3428, 0.9341], ["O", 0.0227, 0.431, 0.9148], ["O", 0.4315, 0.2838, 0.6822], ["O", 0.3256, 0.6711, 0.9625], ["O", 0.8195, 0.8069, 0.6769], ["O", 0.999, 0.0072, 0.964], ["O", 0.9863, 0.8288, 0.73], ["O", 0.8421, 0.0423, 0.8474], ["O", 0.6347, 0.4947, 0.7751], ["O", 0.1764, 0.3384, 0.6293], ["O", 0.9841, 0.6549, 0.9172], ["Hf", 0.4702, 0.1575, 0.6582], ["O", 0.5019, 0.0133, 0.6291], ["In", 0.7788, 0.3106, 0.7124], ["In", 0.4251, 0.3642, 0.7606], ["In", 0.1269, 0.0066, 0.7575], ["O", 0.0084, 0.0168, 0.6281], ["O", 0.9369, 0.421, 0.682], ["O", 0.8065, 0.1048, 0.7829], ["In", 0.6639, 0.9918, 0.941], ["In", 0.2812, 0.779, 0.6618], ["O", 0.3361, 0.162, 0.7428], ["In", 0.0119, 0.4612, 0.8689], ["O", 0.4336, 0.2491, 0.9118], ["O", 0.5792, 0.8536, 0.8724], ["O", 0.8292, 0.6626, 0.6278]]}, "structure_after_r2scan": {"lattice_angstrom": [[9.228, 5.328, 0.0], [-9.228, 5.328, 0.0], [0.0, 0.0, 46.219]], "sites_fractional": [["Si", 0.0052, 0.4997, 0.5921], ["Si", 0.1703, 0.8366, 0.5923], ["Si", 0.0021, 0.0041, 0.5933], ["Si", 0.1698, 0.3345, 0.5929], ["Si", 0.3351, 0.669, 0.5943], ["Si", 0.3343, 0.1707, 0.5929], ["Si", 0.5005, 0.5018, 0.5932], ["Si", 0.6694, 0.8384, 0.5922], ["Si", 0.5013, 0.0006, 0.5929], ["Si", 0.665, 0.3323, 0.5938], ["Si", 0.8319, 0.6643, 0.592], ["Si", 0.8349, 0.168, 0.5928], ["C", 0.1695, 0.6691, 0.5794], ["C", 0.336, 0.0038, 0.5795], ["C", 0.1683, 0.1683, 0.5792], ["C", 0.3348, 0.5023, 0.5798], ["C", 0.5007, 0.8346, 0.5795], ["C", 0.5016, 0.3359, 0.5795], ["C", 0.6671, 0.6685, 0.5796], ["C", 0.8358, 0.0029, 0.5791], ["C", 0.6676, 0.1677, 0.5798], ["C", 0.8341, 0.4982, 0.5798], ["C", 0.0003, 0.8341, 0.5799], ["C", 0.0025, 0.3325, 0.5791], ["Si", 0.1675, 0.6671, 0.5386], ["Si", 0.334, 0.0008, 0.5386], ["Si", 0.1669, 0.1669, 0.5385], ["Si", 0.3335, 0.5005, 0.5388], ["Si", 0.4997, 0.8334, 0.5386], ["Si", 0.5002, 0.3337, 0.5386], ["Si", 0.6663, 0.6668, 0.5385], ["Si", 0.8339, 0.0007, 0.5384], ["Si", 0.6667, 0.1668, 0.5387], ["Si", 0.8331, 0.4992, 0.5386], ["Si", 0.9999, 0.8335, 0.5387], ["Si", 0.0004, 0.3327, 0.5384], ["C", 0.1667, 0.5, 0.5249], ["C", 0.3333, 0.8333, 0.5249], ["C", 0.1667, 1.0, 0.5249], ["C", 0.3333, 0.3333, 0.5249], ["C", 0.5, 0.6667, 0.5249], ["C", 0.5, 0.1667, 0.5249], ["C", 0.6667, 0.5, 0.5249], ["C", 0.8333, 0.8333, 0.5249], ["C", 0.6667, 1.0, 0.5249], ["C", 0.8333, 0.3333, 0.5249], ["C", 0.0, 0.6667, 0.5249], ["C", 0.0, 0.1667, 0.5249], ["Si", 0.1667, 0.5, 0.484], ["Si", 0.3333, 0.8333, 0.484], ["Si", 0.1667, 1.0, 0.484], ["Si", 0.3333, 0.3333, 0.484], ["Si", 0.5, 0.6667, 0.484], ["Si", 0.5, 0.1667, 0.484], ["Si", 0.6667, 0.5, 0.484], ["Si", 0.8333, 0.8333, 0.484], ["Si", 0.6667, 1.0, 0.484], ["Si", 0.8333, 0.3333, 0.484], ["Si", 0.0, 0.6667, 0.484], ["Si", 0.0, 0.1667, 0.484], ["C", 0.1667, 0.6667, 0.4703], ["C", 0.3333, 0.0, 0.4703], ["C", 0.1667, 0.1667, 0.4703], ["C", 0.3333, 0.5, 0.4703], ["C", 0.5, 0.8333, 0.4703], ["C", 0.5, 0.3333, 0.4703], ["C", 0.6667, 0.6667, 0.4703], ["C", 0.8333, 0.0, 0.4703], ["C", 0.6667, 0.1667, 0.4703], ["C", 0.8333, 0.5, 0.4703], ["C", 0.0, 0.8333, 0.4703], ["C", 0.0, 0.3333, 0.4703], ["Si", 0.1667, 0.6667, 0.4295], ["Si", 0.3333, 0.0, 0.4295], ["Si", 0.1667, 0.1667, 0.4295], ["Si", 0.3333, 0.5, 0.4295], ["Si", 0.5, 0.8333, 0.4295], ["Si", 0.5, 0.3333, 0.4295], ["Si", 0.6667, 0.6667, 0.4295], ["Si", 0.8333, 0.0, 0.4295], ["Si", 0.6667, 0.1667, 0.4295], ["Si", 0.8333, 0.5, 0.4295], ["Si", 0.0, 0.8333, 0.4295], ["Si", 0.0, 0.3333, 0.4295], ["C", 1.0, 0.5, 0.416], ["C", 0.1667, 0.8333, 0.416], ["C", 0.0, 0.0, 0.416], ["C", 0.1667, 0.3333, 0.416], ["C", 0.3333, 0.6667, 0.416], ["C", 0.3333, 0.1667, 0.416], ["C", 0.5, 0.5, 0.416], ["C", 0.6667, 0.8333, 0.416], ["C", 0.5, 1.0, 0.416], ["C", 0.6667, 0.3333, 0.416], ["C", 0.8333, 0.6667, 0.416], ["C", 0.8333, 0.1667, 0.416], ["Si", 1.0, 0.5, 0.375], ["Si", 0.1667, 0.8333, 0.375], ["Si", 0.0, 0.0, 0.375], ["Si", 0.1667, 0.3333, 0.375], ["Si", 0.3333, 0.6667, 0.375], ["Si", 0.3333, 0.1667, 0.375], ["Si", 0.5, 0.5, 0.375], ["Si", 0.6667, 0.8333, 0.375], ["Si", 0.5, 1.0, 0.375], ["Si", 0.6667, 0.3333, 0.375], ["Si", 0.8333, 0.6667, 0.375], ["Si", 0.8333, 0.1667, 0.375], ["C", 0.1667, 0.6667, 0.3614], ["C", 0.3333, 0.0, 0.3614], ["C", 0.1667, 0.1667, 0.3614], ["C", 0.3333, 0.5, 0.3614], ["C", 0.5, 0.8333, 0.3614], ["C", 0.5, 0.3333, 0.3614], ["C", 0.6667, 0.6667, 0.3614], ["C", 0.8333, 0.0, 0.3614], ["C", 0.6667, 0.1667, 0.3614], ["C", 0.8333, 0.5, 0.3614], ["C", 0.0, 0.8333, 0.3614], ["C", 0.0, 0.3333, 0.3614], ["H", 0.1667, 0.6667, 0.3382], ["H", 0.3333, 0.0, 0.3382], ["H", 0.1667, 0.1667, 0.3382], ["H", 0.3333, 0.5, 0.3382], ["H", 0.5, 0.8333, 0.3382], ["H", 0.5, 0.3333, 0.3382], ["H", 0.6667, 0.6667, 0.3382], ["H", 0.8333, 0.0, 0.3382], ["H", 0.6667, 0.1667, 0.3382], ["H", 0.8333, 0.5, 0.3382], ["H", 0.0, 0.8333, 0.3382], ["H", 0.0, 0.3333, 0.3382], ["Si", 0.9969, 0.499, 0.9998], ["Si", 0.1649, 0.8301, 0.0014], ["Si", 0.998, 0.0001, 0.9992], ["Si", 0.1665, 0.3327, 0.9994], ["Si", 0.3302, 0.6657, 0.998], ["Si", 0.3297, 0.1639, 0.0007], ["Si", 0.4976, 0.4946, 0.0001], ["Si", 0.6632, 0.8268, 0.0001], ["Si", 0.4982, 0.0003, 0.0023], ["Si", 0.6673, 0.3326, 0.9989], ["Si", 0.8309, 0.6647, 0.9999], ["Si", 0.8297, 0.1647, 0.0005], ["C", 0.1648, 0.6634, 0.0136], ["C", 0.3304, 0.9981, 0.0144], ["C", 0.164, 0.166, 0.0136], ["C", 0.3324, 0.4997, 0.0126], ["C", 0.4982, 0.8308, 0.0131], ["C", 0.4992, 0.3297, 0.0134], ["C", 0.6641, 0.6627, 0.0135], ["C", 0.8299, 0.9971, 0.013], ["C", 0.6663, 0.1673, 0.0142], ["C", 0.8316, 0.4993, 0.0134], ["C", 0.9978, 0.8327, 0.0132], ["C", 0.9986, 0.3318, 0.0127], ["Si", 0.1664, 0.6657, 0.0543], ["Si", 0.3327, 0.9998, 0.0549], ["Si", 0.166, 0.1666, 0.0543], ["Si", 0.333, 0.5, 0.0539], ["Si", 0.4995, 0.8322, 0.0543], ["Si", 0.5002, 0.3326, 0.0543], ["Si", 0.6662, 0.6658, 0.0544], ["Si", 0.8327, 0.9994, 0.0542], ["Si", 0.667, 0.1674, 0.0547], ["Si", 0.8329, 0.4999, 0.0543], ["Si", 0.9994, 0.8332, 0.0543], ["Si", 0.9999, 0.3331, 0.0541], ["C", 0.1667, 0.5, 0.068], ["C", 0.3333, 0.8333, 0.068], ["C", 0.1667, 1.0, 0.068], ["C", 0.3333, 0.3333, 0.068], ["C", 0.5, 0.6667, 0.068], ["C", 0.5, 0.1667, 0.068], ["C", 0.6667, 0.5, 0.068], ["C", 0.8333, 0.8333, 0.068], ["C", 0.6667, 1.0, 0.068], ["C", 0.8333, 0.3333, 0.068], ["C", 0.0, 0.6667, 0.068], ["C", 0.0, 0.1667, 0.068], ["Si", 0.1667, 0.5, 0.109], ["Si", 0.3333, 0.8333, 0.109], ["Si", 0.1667, 1.0, 0.109], ["Si", 0.3333, 0.3333, 0.109], ["Si", 0.5, 0.6667, 0.109], ["Si", 0.5, 0.1667, 0.109], ["Si", 0.6667, 0.5, 0.109], ["Si", 0.8333, 0.8333, 0.109], ["Si", 0.6667, 1.0, 0.109], ["Si", 0.8333, 0.3333, 0.109], ["Si", 0.0, 0.6667, 0.109], ["Si", 0.0, 0.1667, 0.109], ["C", 0.1667, 0.6667, 0.1226], ["C", 0.3333, 0.0, 0.1226], ["C", 0.1667, 0.1667, 0.1226], ["C", 0.3333, 0.5, 0.1226], ["C", 0.5, 0.8333, 0.1226], ["C", 0.5, 0.3333, 0.1226], ["C", 0.6667, 0.6667, 0.1226], ["C", 0.8333, 0.0, 0.1226], ["C", 0.6667, 0.1667, 0.1226], ["C", 0.8333, 0.5, 0.1226], ["C", 0.0, 0.8333, 0.1226], ["C", 0.0, 0.3333, 0.1226], ["Si", 0.1667, 0.6667, 0.1634], ["Si", 0.3333, 0.0, 0.1634], ["Si", 0.1667, 0.1667, 0.1634], ["Si", 0.3333, 0.5, 0.1634], ["Si", 0.5, 0.8333, 0.1634], ["Si", 0.5, 0.3333, 0.1634], ["Si", 0.6667, 0.6667, 0.1634], ["Si", 0.8333, 0.0, 0.1634], ["Si", 0.6667, 0.1667, 0.1634], ["Si", 0.8333, 0.5, 0.1634], ["Si", 0.0, 0.8333, 0.1634], ["Si", 0.0, 0.3333, 0.1634], ["C", 1.0, 0.5, 0.1769], ["C", 0.1667, 0.8333, 0.1769], ["C", 0.0, 0.0, 0.1769], ["C", 0.1667, 0.3333, 0.1769], ["C", 0.3333, 0.6667, 0.1769], ["C", 0.3333, 0.1667, 0.1769], ["C", 0.5, 0.5, 0.1769], ["C", 0.6667, 0.8333, 0.1769], ["C", 0.5, 1.0, 0.1769], ["C", 0.6667, 0.3333, 0.1769], ["C", 0.8333, 0.6667, 0.1769], ["C", 0.8333, 0.1667, 0.1769], ["Si", 1.0, 0.5, 0.2179], ["Si", 0.1667, 0.8333, 0.2179], ["Si", 0.0, 0.0, 0.2179], ["Si", 0.1667, 0.3333, 0.2179], ["Si", 0.3333, 0.6667, 0.2179], ["Si", 0.3333, 0.1667, 0.2179], ["Si", 0.5, 0.5, 0.2179], ["Si", 0.6667, 0.8333, 0.2179], ["Si", 0.5, 1.0, 0.2179], ["Si", 0.6667, 0.3333, 0.2179], ["Si", 0.8333, 0.6667, 0.2179], ["Si", 0.8333, 0.1667, 0.2179], ["C", 0.1667, 0.6667, 0.2316], ["C", 0.3333, 0.0, 0.2316], ["C", 0.1667, 0.1667, 0.2316], ["C", 0.3333, 0.5, 0.2316], ["C", 0.5, 0.8333, 0.2316], ["C", 0.5, 0.3333, 0.2316], ["C", 0.6667, 0.6667, 0.2316], ["C", 0.8333, 0.0, 0.2316], ["C", 0.6667, 0.1667, 0.2316], ["C", 0.8333, 0.5, 0.2316], ["C", 0.0, 0.8333, 0.2316], ["C", 0.0, 0.3333, 0.2316], ["H", 0.1667, 0.6667, 0.2547], ["H", 0.3333, 0.0, 0.2547], ["H", 0.1667, 0.1667, 0.2547], ["H", 0.3333, 0.5, 0.2547], ["H", 0.5, 0.8333, 0.2547], ["H", 0.5, 0.3333, 0.2547], ["H", 0.6667, 0.6667, 0.2547], ["H", 0.8333, 0.0, 0.2547], ["H", 0.6667, 0.1667, 0.2547], ["H", 0.8333, 0.5, 0.2547], ["H", 0.0, 0.8333, 0.2547], ["H", 0.0, 0.3333, 0.2547], ["O", 0.1685, 0.3323, 0.9634], ["In", 0.6585, 0.7874, 0.8331], ["O", 0.465, 0.5341, 0.6844], ["O", 0.9413, 0.6348, 0.7879], ["O", 0.4987, 0.503, 0.629], ["O", 0.2308, 0.6079, 0.8005], ["In", 0.7565, 0.4927, 0.816], ["O", 0.6585, 0.8128, 0.9638], ["O", 0.3287, 0.2673, 0.8022], ["O", 0.7211, 0.7729, 0.7378], ["O", 0.0973, 0.3336, 0.8438], ["O", 0.6407, 0.1127, 0.7404], ["In", 0.4221, 0.6533, 0.7145], ["In", 0.9896, 0.2087, 0.9352], ["In", 0.6957, 0.1769, 0.7827], ["O", 0.4511, 0.5407, 0.912], ["O", 0.7057, 0.5049, 0.9077], ["O", 0.7296, 0.2731, 0.8956], ["Hf", 0.3551, 0.8209, 0.7916], ["In", 0.0223, 0.8041, 0.8199], ["O", 0.0537, 0.8798, 0.8639], ["In", 0.0275, 0.6051, 0.7124], ["O", 0.3419, 0.1856, 0.6286], ["In", 0.4114, 0.6449, 0.88], ["O", 0.7888, 0.6918, 0.8359], ["O", 0.5786, 0.3447, 0.8387], ["In", 0.4041, 0.1447, 0.8232], ["In", 0.5672, 0.3181, 0.882], ["Hf", 0.341, 0.3582, 0.6602], ["O", 0.2475, 0.8667, 0.8251], ["In", 0.8018, 0.6316, 0.7497], ["O", 0.1211, 0.1728, 0.9081], ["In", 0.9915, 0.1335, 0.8095], ["O", 0.4919, 0.0498, 0.7975], ["O", 0.842, 0.8089, 0.9085], ["O", 0.4523, 0.8157, 0.7461], ["O", 0.3489, 0.4633, 0.7434], ["O", 0.9917, 0.5002, 0.9642], ["O", 0.3388, 0.6719, 0.6296], ["In", 0.8796, 0.9392, 0.7095], ["O", 0.8351, 0.3491, 0.8053], ["O", 0.1777, 0.8483, 0.6278], ["O", 0.2348, 0.6506, 0.7005], ["O", 0.0251, 0.6842, 0.6712], ["Hf", 0.8292, 0.4247, 0.931], ["O", 0.5429, 0.8087, 0.7996], ["O", 0.7996, 0.4797, 0.7213], ["O", 0.559, 0.824, 0.6841], ["O", 0.6309, 0.1618, 0.6801], ["O", 0.1089, 0.3195, 0.784], ["In", 0.0095, 0.8436, 0.9399], ["In", 0.875, 0.67, 0.88], ["O", 0.8207, 0.1608, 0.9644], ["In", 0.2569, 0.8769, 0.8725], ["O", 0.3214, 0.1605, 0.9654], ["O", 0.0516, 0.9792, 0.7959], ["In", 0.1316, 0.3117, 0.7327], ["In", 0.6399, 0.0576, 0.8798], ["In", 0.2805, 0.4388, 0.8152], ["O", 0.3383, 0.9525, 0.6833], ["O", 0.225, 0.6594, 0.8858], ["In", 0.005, 0.2839, 0.658], ["In", 0.66, 0.8912, 0.7616], ["O", 0.6578, 0.3284, 0.6299], ["In", 0.3833, 0.0492, 0.9363], ["O", 0.4991, 0.4848, 0.9648], ["In", 0.1722, 0.6625, 0.9355], ["O", 0.2486, 0.8574, 0.7605], ["In", 0.9578, 0.0099, 0.8829], ["In", 0.9958, 0.8395, 0.6499], ["O", 0.684, 0.3386, 0.9634], ["In", 0.4153, 0.9832, 0.7264], ["In", 0.8479, 0.4885, 0.6508], ["O", 0.4895, 0.9517, 0.9129], ["O", 0.8336, 0.1674, 0.6287], ["In", 0.6762, 0.0089, 0.6585], ["O", 0.1649, 0.826, 0.9659], ["O", 0.0439, 0.0882, 0.7356], ["O", 0.4524, 0.5729, 0.8415], ["O", 0.8562, 0.1078, 0.6896], ["O", 0.8286, 0.6674, 0.9639], ["O", 0.9339, 0.5546, 0.8515], ["In", 0.6508, 0.6388, 0.9359], ["O", 0.1717, 0.3171, 0.6869], ["O", 0.502, 0.009, 0.9672], ["In", 0.618, 0.6903, 0.6579], ["O", 0.6757, 0.851, 0.6276], ["O", 0.2022, 0.8943, 0.9144], ["O", 0.8058, 0.0557, 0.9076], ["O", 0.45, 0.0758, 0.863], ["O", 0.0118, 0.4899, 0.6271], ["O", 0.0007, 0.4095, 0.7392], ["In", 0.028, 0.4758, 0.7831], ["In", 0.3296, 0.3313, 0.9355], ["O", 0.003, 0.397, 0.9142], ["O", 0.4181, 0.2577, 0.6824], ["O", 0.3271, 0.6698, 0.9626], ["O", 0.8244, 0.7962, 0.677], ["O", 0.9933, 0.0028, 0.9636], ["O", 0.995, 0.7903, 0.7297], ["O", 0.8578, 0.0027, 0.8435], ["O", 0.6375, 0.4763, 0.7764], ["O", 0.1774, 0.3333, 0.6287], ["O", 0.9767, 0.6338, 0.9175], ["Hf", 0.4595, 0.1335, 0.6583], ["O", 0.5019, 0.0043, 0.6287], ["In", 0.7865, 0.2715, 0.7122], ["In", 0.4327, 0.3393, 0.7604], ["In", 0.1374, 0.975, 0.7549], ["O", 0.0074, 0.011, 0.6286], ["O", 0.9303, 0.4025, 0.6809], ["O", 0.8119, 0.0698, 0.7826], ["In", 0.6472, 0.9746, 0.9422], ["In", 0.2515, 0.7478, 0.6596], ["O", 0.3546, 0.1351, 0.7438], ["In", 0.034, 0.4492, 0.8701], ["O", 0.4146, 0.2283, 0.912], ["O", 0.5702, 0.8479, 0.8662], ["O", 0.8247, 0.6543, 0.628]]}, "definitions": "The barrier for holes is the channel's valence edge less the insulator's, and that for electrons is the insulator's conduction edge less the channel's. By our own rule, the glass's valence edge passes over one filled level for every 20 anions, which in oxides usually puts it 0.2 to 0.7 eV under the highest, and with nitrogen can put it further. Its conduction edge passes over up to as many empty levels that are spread over fewer than ten atoms.", "run_times": ["r²SCAN and HSE06 on the channel's crystal (8 atoms): 8 s on 16 vCPUs (Intel Xeon).", "melt, quench and vibrations of the glass with PET-MAD, 6 runs (115 atoms): 1,716 to 1,802 s each on 4 vCPUs (AMD EPYC).", "r²SCAN relaxation of the glass in the DFT code, 6 runs (115 atoms): 236 to 539 s each on 16 vCPUs (AMD EPYC, Intel Xeon).", "levels of the glass in the DFT code, once with HSE06 and twice with dielectric-dependent PBE0, 6 runs (115 atoms): 492 to 1,246 s each on 16 vCPUs (AMD EPYC, Intel Xeon).", "melt and quench of the insulator on the channel with PET-MAD, 10 runs (287 atoms): 749 to 1,466 s each on 16 vCPUs (AMD EPYC, Intel Xeon).", "r²SCAN relaxation of the stack in the DFT code, 10 runs (383 atoms): 252 to 558 s each on 16 vCPUs (AMD EPYC, Intel Xeon)."]}